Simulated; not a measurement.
{"formula": "CsCuRhF6", "space_group": "Imma", "property": "band gap", "method": {"name": "HSE06, without phonons or spin–orbit coupling", "program": "dft", "known_error": "In our tests on 44 magnetic insulators of 3d metals, HSE06 missed the measured gap, mostly an edge of absorption, by 0.7 eV on average, and was usually too wide."}, "notes": ["Excitations within a partly filled d shell can absorb light far below this gap.", "Coordinates of k are in the reciprocal axes of the conventional cell.", "The remaining notes are on the crystal's structure and ground state.", "r²SCAN can choose the wrong magnetic order, or give one to a crystal that really has none."], "structure": {"cell": {"a": 7.144, "b": 7.371, "c": 10.738}, "sites": [["Cs", "4e", 0, 0.25, 0.609], ["Cu", "4c", 0.25, 0.25, 0.25], ["Rh", "4a", 0, 0, 0], ["F", "4e", 0, 0.25, 0.3053], ["F", "4e", 0, 0.25, 0.9276], ["F", "16j", 0.203, 0.0496, 0.1201]], "relaxed_in": "r²SCAN", "starting_structure": "a calculated one from the Materials Project"}, "values": {"band_gap_eV": 3.26, "gap_type": "indirect, but nearly direct", "valence_top_at": "Γ", "conduction_bottom_at": "zone-boundary point k = (0.5, 0, 0.5)", "least_direct_gap_eV": 3.27, "least_direct_gap_at": "Γ", "sizes_of_the_largest_moments_within_atomic_spheres_μB": {"Cu": 0.83}}, "ground_state": {"method": "r²SCAN", "program": "dft", "energy_above_hull_meV_per_atom": 0, "band_gap_eV": 0.8, "magnetic_order": "antiferromagnetic"}, "run_times": {"this_property": ["HSE06 single point with band energies (18 atoms, 3×3×3 k-mesh, bands at 4 k-points, spin-polarised): 36 s on 16 vCPUs (AMD EPYC)."]}}